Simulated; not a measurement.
{"formula": "FeTa2Se5", "space_group": "Cmcm", "property": "magnetic ground state among collinear orders", "method": {"name": "r²SCAN+rVV10", "program": "dft", "known_error": "On metals of V to Ni other than oxides and halides in our tests, it told rightly whether a magnet has a net moment or is an antiferromagnet in 82 of 96, made strong magnets' net moments 14% too large on average, and gave moments to 13 of 22 that have no magnetic order. Its competing phases and elements may have used any of our builds. Put on one zero, their energies agreed within 0.13 meV per atom in nine of ten, but about one magnetic run in fifty ended in another state."}, "notes": ["The moments are spins alone, and a site's is that within a sphere whose radius is about 0.4 of its atom's shortest bond.", "The values with spin–orbit coupling rest on a further run, with no atom moved and the spins started along c. All the others leave it out.", "Plain r²SCAN's moments in the antiferromagnetic metals that we tested were about right where the measured ones are large, but 1 to 2 μB too high where those are about 2 μB or less. Plain r²SCAN also gives moments, small or large, to many metals that have no magnetic order."], "caution": "Some of these results are doubtful; see the notes after them.", "structure": {"cell": {"a": 3.464, "b": 13.12, "c": 15.652}, "sites": [["Fe", "4c", 0, 0.1971, 0.25], ["Ta", "8f", 0, 0.2789, 0.6078], ["Se", "4c", 0, 0.8245, 0.25], ["Se", "8f", 0, 0.0798, 0.1361], ["Se", "8f", 0, 0.3536, 0.0497]], "relaxed_in": "r²SCAN+rVV10", "starting_structure": "a calculated one from the Open Quantum Materials Database"}, "values": {"magnetic_order": "antiferromagnetic", "kind_of_order_is_decided_in_this_method": true, "net_moment_μB_per_formula_unit": 0.0, "site_moments_μB": {"Fe": [2.38, -2.38], "Ta": [0.22, -0.22, 0.0]}, "with_spin_orbit": {"sizes_of_spin_moments_μB": {"Fe": 2.37, "Ta": {"from": 0.01, "to": 0.22}}}, "without_it_on_the_same_k_points": {"sizes_of_spin_moments_μB": {"Fe": 2.38, "Ta": {"from": 0.01, "to": 0.22}}}, "list_of_orders": [{"order": "parallel spins", "energy_meV_per_magnetic_atom": 0}, {"order": "the ground state's order (spins opposed in half of the Fe–Fe pairs at 3.48 Å, 3/4 at 6.76 Å and 1/4 at 8.14 Å)", "energy_meV_per_magnetic_atom": 2.9}, {"order": "spins opposed in half of the Fe–Fe pairs at 3.48 Å, 1/4 at 6.76 Å and 1/4 at 8.14 Å", "energy_meV_per_magnetic_atom": 3.8}, {"order": "spins opposed in none of the Fe–Fe pairs at 3.48 Å, all at 6.76 Å and none at 8.14 Å", "energy_meV_per_magnetic_atom": 5.8}, {"order": "spins opposed in all of the Fe–Fe pairs at 3.48 Å, half at 6.76 Å and half at 8.14 Å", "energy_meV_per_magnetic_atom": 14.7}]}, "ground_state": {"method": "r²SCAN+rVV10", "program": "dft", "energy_above_hull_meV_per_atom": 19}, "notes_on_the_results": {"notes": ["By their coarse meshes of k-points, the list's energies can be several meV off.", "Spins are opposed in half of the Fe–Fe pairs at 3.46 Å.", "This is the lowest state found from ten collinear starts. The list's distances and energies, per Fe, are from rougher runs with fewer k-points, on the structure relaxed from parallel spins. With the two compared states relaxed and with the full k-points, this state lies 21 meV per Fe below parallel spins. The list leaves out further states, from +10.4 up.", "In its magnetic order, a distortion shifts atoms by up to 0.06 Å, which is averaged out in the structure that is given.", "The ground state's bands, in r²SCAN+rVV10, touch or overlap only slightly, and that functional can close a real gap."]}}